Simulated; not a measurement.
{"formula": "Hf(SO4)2", "space_group": "Pnma", "property": "band gap", "method": {"name": "HSE06, without phonons or spin–orbit coupling, but for the values that name the coupling", "program": "dft"}, "notes": ["The change that spin–orbit coupling makes to the gap is from HSE06 made self-consistent with it."], "structure": {"cell": {"a": 8.594, "b": 5.447, "c": 10.913}, "sites": [["Hf", "4c", 0.2448, 0.25, 0.1036], ["S", "4c", 0.1467, 0.25, 0.4072], ["S", "4c", 0.4986, 0.25, 0.6554], ["O", "4c", 0.07, 0.25, 0.9677], ["O", "4c", 0.1077, 0.25, 0.746], ["O", "4c", 0.2612, 0.25, 0.307], ["O", "4c", 0.4869, 0.25, 0.1428], ["O", "8d", 0.1057, 0.5327, 0.1621], ["O", "8d", 0.1674, 0.0287, 0.4825]], "relaxed_in": "r²SCAN", "starting_structure": "a calculated one from the Materials Cloud three-dimensional crystals database, as copied in the data set Massive Atomic Diversity"}, "values": {"band_gap_eV": 6.23, "gap_type": "direct", "valence_top_at": "Γ", "conduction_bottom_at": "Γ", "least_direct_gap_eV": 6.23, "band_gap_with_spin_orbit_eV": 6.22, "least_direct_gap_with_spin_orbit_eV": 6.22}, "ground_state": {"method": "r²SCAN", "program": "dft", "energy_above_hull_meV_per_atom": 0, "band_gap_eV": 4.98, "band_gap_with_spin_orbit_eV": 4.96, "magnetic_order": "none"}, "notes_on_the_results": {"on_the_method": {"known_error": "In our tests on 19 crystals other than halides to which it gave over 6 eV, HSE06 missed the measured gap, mostly an edge of absorption, by 0.65 eV on average, and was usually too narrow."}}, "run_times": {"this_property": ["HSE06 single point with band energies, 2 runs (44 atoms): 44 s (12 k-points, bands at 1 k-point) and 69 s (18 k-points, bands at 7 k-points) on 16 vCPUs (AMD EPYC).", "HSE06+SOC single point with band energies (44 atoms, 12 k-points, bands at 1 k-point): 12 min on 8 vCPUs (AMD EPYC).", "Together these used 2.1 vCPU-hours."]}}